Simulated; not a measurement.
{"material": "amorphous Hf₉₀Al₁₀ oxynitride with 14% N", "nominal_atomic_percent": {"Al": 3.54, "Hf": 31.89, "N": 9.04, "O": 55.53}, "how_its_cells_were_made": "The learned potential PET-MAD-S 1.6 cooled 6 melts of about 99 atoms (starting temperature 4400 to 4500 K) at 97 to 99 K/ps, with its pressure corrected to DFT's, to 45% of their starting temperature, and then to 300 K in a few ps. VASP, in r²SCAN+rVV10 without spin, then relaxed each glass's atoms and volume at 0 K. Springs kept the hot anions from pairing. So fast a quench leaves more disorder than a real glass has, and the composition may really crystallise or unmix.", "cell": "Number 2 of 6. One cell's values scatter about the glass's.", "atoms_in_the_cell": {"Al": 3, "Hf": 32, "N": 9, "O": 55}, "structure": {"method": "A learned potential's quench, last relaxed in r²SCAN+rVV10 by our DFT code.", "cubic_cell_side_angstrom": 10.789, "positions_angstrom": {"Al": [[5.1, 1.29, 6.31], [6.8, 6.01, 10.64], [7.14, 9.65, 7.15]], "Hf": [[10.65, 3.86, 0.57], [4.66, 6.23, 3.18], [9.9, 3.12, 5.21], [1.15, 3.96, 8.1], [9.55, 8.64, 2.0], [6.36, 9.17, 1.6], [1.91, 1.62, 5.36], [9.07, 9.13, 9.38], [7.1, 6.71, 7.75], [9.76, 10.54, 5.71], [0.48, 6.79, 9.98], [6.04, 1.54, 9.0], [8.48, 3.91, 8.67], [4.77, 4.53, 8.43], [3.78, 0.07, 1.97], [1.74, 8.77, 4.45], [3.15, 10.31, 7.99], [4.16, 7.65, 6.69], [7.37, 7.87, 4.54], [0.27, 6.03, 3.12], [0.72, 0.97, 2.58], [10.61, 0.9, 8.49], [10.47, 6.86, 6.37], [2.59, 2.15, 10.41], [7.31, 0.69, 3.88], [3.17, 3.41, 2.7], [8.74, 1.04, 0.75], [6.14, 3.04, 1.09], [2.47, 5.21, 5.49], [8.08, 5.08, 2.98], [6.17, 3.99, 5.5], [4.23, 7.61, 10.47]], "N": [[9.06, 1.3, 4.59], [7.14, 4.85, 1.22], [6.8, 4.72, 7.31], [6.08, 8.03, 6.38], [5.4, 6.23, 9.32], [0.77, 2.4, 9.51], [9.05, 10.35, 7.65], [1.89, 3.41, 6.26], [8.88, 6.96, 3.15]], "O": [[2.96, 3.87, 9.18], [2.15, 5.05, 3.36], [3.89, 1.0, 9.24], [8.46, 6.92, 6.21], [1.22, 6.82, 4.92], [2.96, 9.56, 3.14], [1.86, 3.4, 1.14], [8.86, 3.02, 10.5], [7.66, 9.87, 5.43], [9.98, 10.58, 2.15], [9.82, 0.13, 10.13], [0.55, 8.09, 2.79], [2.34, 7.23, 9.93], [1.32, 10.43, 8.54], [6.46, 5.74, 4.29], [0.89, 10.69, 4.45], [6.01, 1.84, 4.96], [2.71, 9.04, 6.3], [5.84, 7.91, 3.17], [5.72, 3.37, 9.88], [2.94, 1.54, 3.49], [4.89, 4.25, 2.27], [10.34, 5.14, 4.97], [4.2, 4.26, 4.67], [7.49, 1.97, 2.27], [10.33, 2.08, 1.47], [3.65, 7.08, 4.73], [10.12, 8.15, 0.13], [8.07, 9.67, 0.58], [10.19, 7.65, 8.36], [5.64, 0.02, 2.71], [3.94, 6.73, 1.45], [9.89, 4.38, 2.48], [5.86, 0.12, 7.41], [1.23, 5.85, 7.31], [0.18, 1.29, 6.48], [6.77, 1.14, 10.77], [7.29, 8.64, 8.67], [3.46, 0.73, 6.31], [3.9, 5.66, 6.95], [2.0, 0.62, 1.01], [0.67, 2.55, 3.95], [4.53, 9.5, 0.62], [7.74, 2.13, 8.24], [4.11, 8.69, 8.53], [4.2, 2.1, 1.18], [6.39, 7.57, 0.48], [9.9, 3.61, 7.27], [5.12, 2.76, 7.24], [8.1, 5.88, 9.42], [7.99, 3.76, 4.65], [7.88, 9.44, 3.1], [10.55, 8.68, 5.52], [0.45, 5.84, 1.03], [10.61, 4.9, 9.5]]}}, "density": {"method": "The volume that VASP's r²SCAN+rVV10 gave after the learned potential's quench.", "known_error": "It was 4% from the measured density (root mean square) in 45 oxide glasses and dense films.", "g_per_cm3": 8.99}, "thermal_conductivity": {"method": "Calculated by the harmonic theory of Allen and Feldman, in r²SCAN+rVV10 without spin, by our plane-wave PAW DFT code. That relaxed the cell's atoms again at its volume, to 0.003 eV/Å, and found its force constants by perturbation theory, at 500 eV and Γ. They were interpolated to 4×4×4 wavevectors, with the long-ranged forces of the Born charges. A mode's diffusivity sums its couplings to the others by the heat flux, and we gave that sum's delta function a Gaussian's standard deviation of 1.1 meV, which is four spacings of the lower half of the modes. The modes have Bose–Einstein statistics, and the structure is frozen at every temperature. Anharmonicity, the long free paths of sound waves, any electrons' heat and a film's interfaces are left out.", "known_error": "It usually reads low, and it failed its check on films. For about 55 bulk oxide glasses at room temperature, it gave a median 0.8 of the measured value, and 0.65 to 1.1 for eight in ten. About a quarter of those were measured as diffusivities, which we multiplied by our own heat capacities. For 19 oxide and nitride films the median was 0.8 too, but that range was 0.5 to 1.6, and it predicted the changes between one laboratory's films no better than assuming none. In–Zn and In–Ga–Zn oxides read 0.45 to 0.75, and no oxide of Hf or Zr could be checked. Other temperatures are nearly unchecked, and the cold values can be much lower still, as Si₃N₄'s was at 100 K.", "at_300_k_w_per_m_k": 0.808, "along_x_y_and_z_at_300_k_w_per_m_k": [0.761, 0.837, 0.826], "by_temperature_w_per_m_k": {"100 K": 0.404, "150 K": 0.552, "200 K": 0.664, "250 K": 0.748, "300 K": 0.808, "400 K": 0.885, "500 K": 0.929, "600 K": 0.955}}, "dielectric_response": {"method": "Perturbation theory in r²SCAN+rVV10 by our DFT code, on a shifted 2×2×2 mesh, with the ions' part from the harmonic modes at Γ. One soft mode can dominate that part in a cell.", "known_error": "These weren't themselves checked against measurements. In 356 oxide cells both constants were a median 2% above those of a method in VASP, whose static constant erred by about 25% against measured oxides. That one was 1.6 to 1.8 times too high for five of nine films with much La or Zr, and only 0.4 to 0.6 of the four highest measured constants, those of Nb₂O₅, SrTa₂O₆, LaLuO₃ and a bismuth borate.", "electronic_dielectric_constant": 4.58, "static_dielectric_constant": 18.8, "mean_born_charges_e": {"Al": 2.88, "Hf": 4.93, "N": -3.08, "O": -2.52}}, "run_times": ["r²SCAN+rVV10 relaxation, perturbation theory with a field and Allen–Feldman sums in our DFT code (99 atoms): 818 s on 16 vCPUs (AMD EPYC)."]}